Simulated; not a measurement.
{"formula": "LaAg4Ga8", "space_group": "I4/mmm", "property": "electric field gradients and quadrupole couplings", "method": {"name": "r²SCAN", "program": "dft", "known_error": "In our tests on 74 crystals, 83 quadrupole couplings of various elements lay typically 10% from the measured ones, and within 25% four times in five, though small ones can be far off."}, "notes": ["The gradients are for atoms at rest. Vzz is the tensor's principal value of largest size. A coupling is the size of eQVzz/h, for the isotope's tabulated quadrupole moment Q (Stone, IAEA, INDC(NDS)-0833, 2021). A site's number counts its element's sites in the structure's order."], "caution": "Some of these results are doubtful; see the notes after them.", "values": {"sites": {"La": {"Vzz_1e21_V_per_m2": 1.72, "asymmetry": 0.0, "isotope": "139La", "quadrupole_coupling_size_MHz": 8.55, "highest_NQR_line_MHz": 1.83}, "Ag": {"Vzz_1e21_V_per_m2": 1.18, "asymmetry": 0.74}, "Ga1": {"Vzz_1e21_V_per_m2": 7.58, "asymmetry": 0.82, "Vzz_axis": "along c", "isotope": "69Ga", "quadrupole_coupling_size_MHz": 31.3, "highest_NQR_line_MHz": 17.3}, "Ga2": {"Vzz_1e21_V_per_m2": 3.75, "asymmetry": 0.13, "Vzz_axis": "at right angles to c", "isotope": "69Ga", "quadrupole_coupling_size_MHz": 15.5, "highest_NQR_line_MHz": 7.78}}}, "structure": {"cell": {"a": 9.163, "c": 5.719}, "sites": [["La", "2a", 0, 0, 0], ["Ag", "8f", 0.25, 0.25, 0.25], ["Ga", "8i", 0.3562, 0, 0], ["Ga", "8j", 0.2879, 0.5, 0]], "relaxed_in": "r²SCAN", "starting_structure": "a guess, made by putting other elements into a structure that a learned potential had relaxed, and scaling its cell"}, "ground_state": {"method": "r²SCAN", "program": "dft", "energy_above_hull_meV_per_atom": 89, "magnetic_order": "none"}, "notes_on_the_results": {"notes": ["By Löwdin's projections, Ga1's p orbital along the axis of Vzz holds 0.56 electrons, and the two across it 0.77 each on average; Ga2's p orbital along the axis of Vzz holds 0.63 electrons, and the two across it 0.79 each on average. These counts move charge from anions to cations, so they compare only between sites with like neighbours, and to about 0.03 electron. In our tests such counts followed large changes of a gradient, but not always those of about 10%.", "At La and Ag, a coarser mesh of k-points may change the gradient by up to a quarter, or by 0.04 × 10²¹ V/m² where it is small.", "Where the asymmetry is near 1, Vzz's sign and axis say little."]}, "run_times": {"this_property": ["r²SCAN single point with electric field gradients (13 atoms, 768 k-points): 19 s on 16 vCPUs (Intel Xeon).", "r²SCAN single point with electric field gradients (13 atoms, 360 k-points): 24 s on 4 vCPUs (AMD EPYC).", "r²SCAN single point (13 atoms, 360 k-points): 47 s on 4 vCPUs (Intel Xeon).", "Together these used 9.8 vCPU-minutes."]}}